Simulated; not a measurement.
{"formula": "Mg6Pt5Zn", "space_group": "P2/m", "property": "orbital make-up of the electronic states", "method": {"name": "r²SCAN, with Löwdin's projections of the states", "program": "our DFT code", "known_error": "In our tests on 61 crystals, our DFT code and VASP agreed within 0.05 eV on a centre and 1 point on a share nine times in ten, but another choice of orbitals often changes a share by 10 to 60% of itself, and typically moves a centre by 0.1 eV, or by 0.3 for an early metal's d and 0.7 for a metal's p."}, "notes": ["Our DFT code projects the states on free atoms' orbitals, made orthogonal by Löwdin's method, and our own script averages over energy, so counts and shares are approximate.", "A shell's centre is the mean energy of the middle 80% of its filled states, over all its element's atoms, and its marks are the means around their 10% and 90% points. Its count includes its share of the bonds, so a formally empty shell has one too.", "In our tests against measurement (in arXiv:1505.05245 and arXiv:2007.11150), r²SCAN put the d states of Zn and Cd 1.6 to 3.2 eV too high.", "Energies are from the Fermi level, and states are counted down to −12 eV, or −17 for Zn 3d. A shell may have gaps between its marks, so its centre is a mean and needn't be a level. Weight in a distant band can pull a mark far out, and the centre too.", "Densities of states are of both spins, and are converged to about 5%, except beside narrow peaks and in dips. Those at the Fermi level are averaged over about 0.1 eV, so beside a steep edge they take in its tail.", "These states are calculated without spin–orbit coupling, which would split Pt 5d."], "caution": "Some of these results are doubtful; see the notes after them.", "values": {"filled_shells": {"Pt 5d": {"electrons_per_atom": 9.4, "centre_eV": -3.44, "lower_mark_eV": -5.0, "upper_mark_eV": -2.0}, "Zn 3d": {"electrons_per_atom": 10.0, "centre_eV": -7.76, "lower_mark_eV": -7.8, "upper_mark_eV": -7.6}}, "states_at_the_fermi_level_per_eV_per_atom": 0.27, "mean_states_per_eV_per_atom_in_ranges_from_the_fermi_level": {"−1.5 to 0 eV": 0.26, "−0.3 to 0 eV": 0.25, "0 to 0.3 eV": 0.27, "0 to 1.5 eV": 0.29}, "shares_at_the_fermi_level_percent": {"Pt 5d": 27, "the rest": 73}, "states_at_the_fermi_level_per_eV_per_atom_of_its_element": {"Pt 5d": 0.18, "Zn 3d": 0.006}}, "structure": {"cell": {"a": 4.639, "b": 5.923, "c": 6.947, "beta": 98.6}, "sites": [["Mg", "2i", 0, 0.2426, 0], ["Mg", "4o", 0.3071, 0.2476, 0.6533], ["Pt", "1d", 0.5, 0, 0], ["Pt", "2m", 0.1837, 0, 0.3252], ["Pt", "2n", 0.1878, 0.5, 0.3147], ["Zn", "1e", 0.5, 0.5, 0]], "relaxed_in": "r²SCAN", "starting_structure": "a calculated one from the Alexandria database"}, "ground_state": {"method": "r²SCAN", "program": "our DFT code", "energy_above_hull_meV_per_atom": 25, "magnetic_order": "none"}, "notes_on_the_results": {"notes": ["Within 1.5 eV of the Fermi level the density of states, per eV and atom and averaged over about 0.1 eV, is highest (0.32) at +0.75 eV. Within 1.5 eV of the Fermi level it is lowest (0.24) at −0.30 eV.", "The rest of the states lies in shells that aren't named, such as most elements' outer s, or in no orbital, as between the atoms. At the Fermi level it is so large that the named shells are a poor description. Most metals' empty p shells aren't projected on, so their neighbours' counts and shares take in part of that weight."]}, "run_times": {"this_property": ["Our DFT code, r²SCAN single point with density of states (12 atoms, 240 k-points, 1,540-point k-mesh for the density of states): 44 s on 16 vCPUs (AMD EPYC)."]}}